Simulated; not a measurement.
{"formula": "Nb3Fe", "space_group": "Pm-3n", "property": "orbital make-up of the electronic states", "method": {"name": "r²SCAN, with Löwdin's projections of the states", "program": "our DFT code", "known_error": "In our tests on 61 crystals, our DFT code and VASP agreed within 0.05 eV on a centre and 1 point on a share nine times in ten, but another choice of orbitals often changes a share by 10 to 60% of itself, and typically moves a centre by 0.1 eV, or by 0.3 for an early metal's d and 0.7 for a metal's p."}, "notes": ["Our DFT code projects the states on free atoms' orbitals, made orthogonal by Löwdin's method, and our own script averages over energy, so counts and shares are approximate.", "A shell's centre is the mean energy of the middle 80% of its filled states, over all its element's atoms, and its marks are the means around their 10% and 90% points. Its count includes its share of the bonds, so a formally empty shell has one too.", "Energies are from the Fermi level, and states are counted down to −12 eV, or −17 for Nb 4d. A shell may have gaps between its marks, so its centre is a mean and needn't be a level. Weight in a distant band can pull a mark far out, and the centre too.", "Densities of states are of both spins, and are converged to about 5%, except beside narrow peaks and in dips. Those at the Fermi level are averaged over about 0.1 eV, so beside a steep edge they take in its tail.", "The rest of the states lies in shells that aren't named, such as most elements' outer s, or in no orbital, as between the atoms. Most metals' empty p shells aren't projected on, so their neighbours' counts and shares take in part of that weight.", "The remaining notes are on the crystal's structure and ground state.", "r²SCAN puts the magnetic metals Cr, Fe and Co too low in energy beside many of their compounds, so one that has been made can seem unstable, most of all where that element is among its competing phases.", "r²SCAN can give a metal moments that are too large, or that the real one lacks, and can choose the wrong order."], "values": {"filled_shells": {"Nb 4d": {"electrons_per_atom": 4.3, "centre_eV": -2.01, "lower_mark_eV": -3.9, "upper_mark_eV": -0.6}, "Fe 3d": {"electrons_per_atom": 6.6, "centre_eV": -2.49, "lower_mark_eV": -3.8, "upper_mark_eV": -0.6}}, "states_at_the_fermi_level_per_eV_per_atom": 0.77, "mean_states_per_eV_per_atom_in_ranges_from_the_fermi_level": {"−1.5 to 0 eV": 1.26, "−0.3 to 0 eV": 0.76, "0 to 0.3 eV": 0.91, "0 to 1.5 eV": 0.9}, "shares_at_the_fermi_level_percent": {"Nb 4d": 63, "Fe 3d": 23, "the rest": 13}, "states_at_the_fermi_level_per_eV_per_atom_of_its_element": {"Nb 4d": 0.65, "Fe 3d": 0.71}}, "structure": {"cell": {"a": 5.101}, "sites": [["Nb", "6c", 0.25, 0, 0.5], ["Fe", "2a", 0, 0, 0]], "relaxed_in": "r²SCAN", "starting_structure": "a calculated one from the Alexandria database"}, "ground_state": {"method": "r²SCAN", "program": "our DFT code", "energy_above_hull_meV_per_atom": 43, "magnetic_order": "antiferromagnetic"}, "notes_on_the_results": {"notes": ["Within 1.5 eV of the Fermi level the density of states, per eV and atom and averaged over about 0.1 eV, is highest (1.84) at −1.00 eV. Within 1.5 eV of the Fermi level it is lowest (0.68) at −0.10 eV."]}, "run_times": {"this_property": ["Our DFT code, r²SCAN single point with density of states (16 atoms, 6×6×6 k-mesh, 11×11×11 k-mesh for the density of states, spin-polarised): 51 s on 16 vCPUs (AMD EPYC)."]}}